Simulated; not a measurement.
{"formula": "Ti6NSe2", "space_group": "C2/m", "property": "orbital make-up of the electronic states", "method": {"name": "r²SCAN, with Löwdin's projections of the states", "program": "our DFT code", "known_error": "In our tests on 61 crystals, our DFT code and VASP agreed within 0.05 eV on a centre and 1 point on a share nine times in ten, but another choice of orbitals often changes a share by 10 to 60% of itself, and typically moves a centre by 0.1 eV, or by 0.3 for an early metal's d and 0.7 for a metal's p."}, "notes": ["Our DFT code projects the states on free atoms' orbitals, made orthogonal by Löwdin's method, and our own script averages over energy, so counts and shares are approximate.", "A shell's centre is the mean energy of the middle 80% of its filled states, over all its element's atoms, and its marks are the means around their 10% and 90% points. Its count includes its share of the bonds, so a formally empty shell has one too.", "What a shell has below the lowest energy that is counted, as in the 2s bands of N, O and F, is left out, so its count can be short.", "Energies are from the Fermi level, and states are counted down to −12 eV. A shell may have gaps between its marks, so its centre is a mean and needn't be a level. Weight in a distant band can pull a mark far out, and the centre too.", "Densities of states are of both spins, and are converged to about 5%, except beside narrow peaks and in dips. Those at the Fermi level are averaged over about 0.1 eV, so beside a steep edge they take in its tail.", "The rest of the states lies in shells that aren't named, such as most elements' outer s, or in no orbital, as between the atoms. Most metals' empty p shells aren't projected on, so their neighbours' counts and shares take in part of that weight.", "These states are calculated without spin–orbit coupling, which would split Se 4p."], "structure": {"cell": {"a": 10.227, "b": 3.289, "c": 7.814, "beta": 91.18}, "sites": [["Ti", "4i", 0.0435, 0, 0.7386], ["Ti", "4i", 0.3605, 0, 0.5581], ["Ti", "4i", 0.3733, 0, 0.9574], ["N", "2a", 0, 0, 0], ["Se", "4i", 0.2542, 0, 0.2465]], "relaxed_in": "r²SCAN", "starting_structure": "a calculated one from the Alexandria database"}, "values": {"filled_shells": {"Ti 3d": {"electrons_per_atom": 2.9, "centre_eV": -1.77, "lower_mark_eV": -5.7, "upper_mark_eV": -0.3}, "N 2p": {"electrons_per_atom": 4.2, "centre_eV": -5.33, "lower_mark_eV": -6.7, "upper_mark_eV": -4.3}, "Se 4p": {"electrons_per_atom": 4.5, "centre_eV": -5.97, "lower_mark_eV": -7.3, "upper_mark_eV": -3.9}}, "states_at_the_fermi_level_per_eV_per_atom": 0.52, "mean_states_per_eV_per_atom_in_ranges_from_the_fermi_level": {"−1.5 to 0 eV": 0.82, "−0.3 to 0 eV": 0.67, "0 to 0.3 eV": 0.59, "0 to 1.5 eV": 0.87}, "shares_at_the_fermi_level_percent": {"Ti 3d": 92, "Se 4p": 2, "N 2p": 1, "the rest": 6}, "states_at_the_fermi_level_per_eV_per_atom_of_its_element": {"Ti 3d": 0.73, "N 2p": 0.026, "Se 4p": 0.035}}, "ground_state": {"method": "r²SCAN", "program": "our DFT code", "energy_above_hull_meV_per_atom": 45, "magnetic_order": "none"}, "notes_on_the_results": {"notes": ["Within 1.5 eV of the Fermi level the density of states, per eV and atom and averaged over about 0.1 eV, is highest (1.32) at +1.25 eV. Within 1.5 eV of the Fermi level it is lowest (0.52) at the Fermi level."]}, "run_times": {"this_property": ["Our DFT code, r²SCAN single point with density of states (9 atoms, 605 k-points, 3,969-point k-mesh for the density of states): 54 s on 16 vCPUs (Intel Xeon)."]}}